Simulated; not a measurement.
{"formula": "Mg2Ga2S5", "space_group": "P-3m1", "property": "Seebeck coefficient against doping and temperature", "of": {"carriers": "electrons"}, "method": {"name": "Boltzmann equation at a constant relaxation time, on HSE06's bands with spin–orbit coupling, as our own script fitted them to its levels and r²SCAN's", "program": "The DFT code and BoltzTraP2 26.3.1", "known_error": "In our only tests with gaps over 1 eV in r²SCAN, on three oxides and TiCoSb, whose gaps reach 2.2 eV, it fell short of all 14 measured coefficients, typically by a third."}, "notes": ["BoltzTraP2 interpolated the bands from 81 k-points that symmetry leaves distinct, and misses further points near the edges by about 2 meV.", "Each mass is that of one parabolic band with as many electrons and the same conductivity or Seebeck coefficient.", "The values without an axis are for grains of all orientations side by side.", "While one sign of carrier conducts, the coefficient depends on how the relaxation time changes with energy, and not on its length. The second set of values has scattering in proportion to the density of states, which in doped crystals missed measurements by more, nearly always falling short, and sometimes had the wrong sign.", "Doping only moves the Fermi level in the static crystal's bands, which is crude at 10²¹ per cm³. Phonon drag and polarons are left out, and whether the crystal can be so doped or so heated isn't calculated.", "The remaining notes are on the crystal's structure and ground state.", "The gap in r²SCAN+rVV10 is typically 20 to 30% too narrow, by our tests."], "caution": "Some of these results are doubtful; see the notes after them.", "values": {"net_doping_per_cm3": [1e+18, 1e+19, 1e+20, 1e+21], "seebeck_coefficient_microvolt_per_K": {"300 K": [-318, -141, -38, null], "600 K": [-412, -222, -82, null], "900 K": [-477, -285, -137, null]}, "seebeck_coefficient_with_scattering_by_density_of_states_microvolt_per_K": {"300 K": [-265, -97, -25, null], "600 K": [-354, -167, -37, null], "900 K": [-408, -215, -56, null]}, "seebeck_coefficient_by_axis_microvolt_per_K": {"a": {"300 K": [-320, -143, -41, null], "600 K": [-417, -228, -86, null], "900 K": [-484, -292, -142, null]}, "c": {"300 K": [-308, -128, -4, null], "600 K": [-383, -190, -32, null], "900 K": [-428, -233, -72, null]}}, "conductivity_over_relaxation_time_1e18_per_ohm_m_s": {"300 K": [0.11, 1.1, 8.9, null], "600 K": [0.11, 1.0, 8.6, null], "900 K": [0.097, 0.95, 8.2, null]}, "conductivity_over_relaxation_time_by_axis_1e18_per_ohm_m_s": {"a": {"300 K": [0.14, 1.4, 12, null], "600 K": [0.13, 1.3, 12, null], "900 K": [0.13, 1.3, 11, null]}, "c": {"300 K": [0.06, 0.55, 2.2, null], "600 K": [0.048, 0.45, 2.1, null], "900 K": [0.037, 0.35, 1.9, null]}}, "fermi_level_above_the_conduction_band_bottom_eV": {"300 K": [-0.03, 0.05, 0.26, null], "600 K": [-0.12, 0.02, 0.25, null], "900 K": [-0.23, -0.04, 0.22, null]}, "conductivity_mass_in_electron_masses": {"300 K": [0.25, 0.25, 0.32, null], "600 K": [0.27, 0.27, 0.33, null], "900 K": [0.29, 0.3, 0.34, null]}, "seebeck_mass_in_electron_masses": {"300 K": [0.25, 0.26, 0.27, null], "600 K": [0.27, 0.27, 0.31, null], "900 K": [0.29, 0.3, 0.39, null]}, "highest_power_factor_over_relaxation_time_1e10_W_per_m_K2_s": {"300 K": 5.3, "600 K": 21, "900 K": 45}, "doping_at_that_power_factor_per_cm3": {"300 K": 4e+20, "600 K": 4e+20, "900 K": 5e+20}, "seebeck_coefficient_at_that_power_factor_microvolt_per_K": {"300 K": -45, "600 K": -85, "900 K": -115}, "with_a_coefficient_of_at_least_100_microvolt_per_K": {"highest_power_factor_over_relaxation_time_1e10_W_per_m_K2_s": {"300 K": 2.2, "600 K": 6.1}, "doping_at_that_power_factor_per_cm3": {"300 K": 1e+19, "600 K": 4e+19}, "seebeck_coefficient_at_that_power_factor_microvolt_per_K": {"300 K": -131, "600 K": -133}}, "gap_of_these_bands_eV": 2.33}, "structure": {"cell": {"a": 3.691, "c": 15.213}, "sites": [["Mg", "2d", "1/3", "2/3", 0.0993], ["Ga", "2d", "1/3", "2/3", 0.6693], ["S", "1a", 0, 0, 0], ["S", "2d", "1/3", "2/3", 0.3957], ["S", "2d", "1/3", "2/3", 0.8126]], "relaxed_in": "r²SCAN+rVV10", "starting_structure": "a calculated one from the Materials Project"}, "ground_state": {"method": "r²SCAN+rVV10", "program": "dft", "energy_above_hull_meV_per_atom": 8, "magnetic_order": "none"}, "notes_on_the_results": {"notes": ["The bands are r²SCAN's, corrected by a fit to HSE06's own levels at 41 k-points. Near the edges the fit misses a point that is left out of it by about 1 meV, on average.", "The bands have a gap of 2.33 eV, against a gap of 1.80 eV in r²SCAN with spin–orbit coupling.", "Within 0.3 eV of their bottom, the conduction bands have minima at Γ (one valley).", "A null Seebeck coefficient at one doping is where the Fermi level would lie over 0.5 eV beyond the gap, which wasn't calculated.", "The highest power factor is sought among the dopings of 10¹⁷ to 10²¹ per cm³ that give the coefficient the carriers' own sign, and leave the Fermi level within 0.5 eV of the gap. At 300, 600 and 900 K it is still rising at one of those limits. At 300 and 600 K its coefficient is under 100 μV/K in size, so the carriers' own conduction of heat would leave a poor thermoelectric."]}, "run_times": {"this_property": ["r²SCAN single point, 2 runs (9 atoms): 5 s (72 k-points) and 9 s (300 k-points) on 4 vCPUs (AMD EPYC).", "r²SCAN single point with band energies, 2 runs (9 atoms, 72 k-points): 6 s (bands at 4 k-points) and 10 s (bands at 73 k-points) on 4 vCPUs (AMD EPYC).", "r²SCAN+SOC single point with band energies, 3 runs (9 atoms, 72 k-points): from 11 s (bands at 36 k-points) to 13 s (bands at 47 k-points) on 16 vCPUs (Intel Xeon), summing to 36 s.", "r²SCAN+SOC single point with band energies, 3 runs (9 atoms, 72 k-points): from 11 s (bands at 5 k-points) to 20 s (bands at 9 k-points) on 4 vCPUs (Intel Xeon), summing to 49 s.", "Gaussian-process model of a hybrid's correction to the bands, 3 runs: 1 s each on 4 vCPUs (AMD EPYC), summing to 3 s.", "HSE06+SOC single point with band energies, 2 runs (9 atoms, 36 k-points, light settings): 44 s (bands at 15 k-points) and 46 s (bands at 19 k-points) on 16 vCPUs (AMD EPYC).", "BoltzTraP2, band interpolation and Boltzmann transport (9 atoms, 9 bands, 81 irreducible k-points): 5 s on 4 vCPUs (AMD EPYC).", "BoltzTraP2, band interpolation and search for valleys (9 atoms, 9 bands, 81 irreducible k-points): 3 s on 4 vCPUs (AMD EPYC).", "Together these used 40 vCPU-minutes."]}}